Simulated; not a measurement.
{"formula": "TiTa2W", "space_group": "Fm-3m", "property": "orbital make-up of the electronic states", "method": {"name": "r²SCAN, with Löwdin's projections of the states", "program": "our DFT code", "known_error": "In our tests on 61 crystals, our DFT code and VASP agreed within 0.05 eV on a centre and 1 point on a share nine times in ten, but another choice of orbitals often changes a share by 10 to 60% of itself, and typically moves a centre by 0.1 eV, or by 0.3 for an early metal's d and 0.7 for a metal's p."}, "notes": ["Our DFT code projects the states on free atoms' orbitals, made orthogonal by Löwdin's method, and our own script averages over energy, so counts and shares are approximate.", "A shell's centre is the mean energy of the middle 80% of its filled states, over all its element's atoms, and its marks are the means around their 10% and 90% points. Its count includes its share of the bonds, so a formally empty shell has one too.", "Energies are from the Fermi level, and states are counted down to −17 eV. A shell may have gaps between its marks, so its centre is a mean and needn't be a level. Weight in a distant band can pull a mark far out, and the centre too.", "Densities of states are of both spins, and are converged to about 5%, except beside narrow peaks and in dips. Those at the Fermi level are averaged over about 0.1 eV, so beside a steep edge they take in its tail.", "The rest of the states lies in shells that aren't named, such as most elements' outer s, or in no orbital, as between the atoms. Most metals' empty p shells aren't projected on, so their neighbours' counts and shares take in part of that weight.", "These states are calculated without spin–orbit coupling, which would split Ta 5d and W 5d.", "The remaining notes are on the crystal's structure and ground state.", "r²SCAN can give a metal moments that are too large, or that the real one lacks, and can choose the wrong order."], "caution": "The crystal's structure or ground state is in some doubt; see the notes after the results.", "values": {"filled_shells": {"Ti 3d": {"electrons_per_atom": 2.9, "centre_eV": -1.32, "lower_mark_eV": -3.6, "upper_mark_eV": -0.2}, "Ta 5d": {"electrons_per_atom": 4.0, "centre_eV": -1.86, "lower_mark_eV": -3.8, "upper_mark_eV": -0.4}, "W 5d": {"electrons_per_atom": 5.1, "centre_eV": -1.95, "lower_mark_eV": -3.6, "upper_mark_eV": -0.6}}, "states_at_the_fermi_level_per_eV_per_atom": 1.1, "mean_states_per_eV_per_atom_in_ranges_from_the_fermi_level": {"−1.5 to 0 eV": 1.3, "−0.3 to 0 eV": 1.43, "0 to 0.3 eV": 0.85, "0 to 1.5 eV": 0.63}, "shares_at_the_fermi_level_percent": {"Ta 5d": 38, "Ti 3d": 31, "W 5d": 14, "the rest": 17}, "states_at_the_fermi_level_per_eV_per_atom_of_its_element": {"Ti 3d": 1.37, "Ta 5d": 0.84, "W 5d": 0.59}}, "structure": {"cell": {"a": 6.493}, "sites": [["Ti", "4a", 0, 0, 0], ["Ta", "8c", 0.25, 0.25, 0.25], ["W", "4b", 0.5, 0.5, 0.5]], "relaxed_in": "r²SCAN", "starting_structure": "a calculated one from the Alexandria database"}, "ground_state": {"method": "r²SCAN", "program": "our DFT code", "energy_above_hull_meV_per_atom": 41, "magnetic_order": "antiferromagnetic", "kind_of_order_is_decided_in_this_method": false}, "notes_on_the_results": {"notes": ["Within 1.5 eV of the Fermi level the density of states, per eV and atom and averaged over about 0.1 eV, is highest (1.93) at the lower end of that range. Within 1.5 eV of the Fermi level it is lowest (0.31) at +1.25 eV.", "The remaining notes are on the crystal's structure and ground state.", "The magnetic order is undecided, since the lowest states are too close to rank with confidence.", "In its magnetic order, a distortion strains the crystal by up to 0.8%, which is averaged out in the structure that is given."]}, "run_times": {"this_property": ["Our DFT code, r²SCAN single point with density of states (8 atoms, 9×9×9 k-mesh, 17×17×17 k-mesh for the density of states, spin-polarised): 33 s on 16 vCPUs (AMD EPYC)."]}}